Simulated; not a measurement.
{"material": "amorphous Zr₈₃Si₁₇ oxide", "family": "amorphous high-κ oxides", "design": {"base": "Zr", "second": "Si", "second_percent": 17, "third": null, "third_percent": 0, "fourth": null, "fourth_percent": 0, "nitrogen": 0}, "nominal_atomic_percent": {"O": 66.67, "Si": 5.67, "Zr": 27.67}, "method": "One cell of this glass, which learned potentials quenched from the melt and DFT then relaxed. One cell's values scatter about the glass's. Springs kept the hot anions from pairing. So fast a quench leaves more disorder than a real glass has, and the composition may really crystallise or unmix. VASP then calculated the cells in r²SCAN+rVV10 at one k-point, without spin. A cell counts as relaxed if no force is over 0.15 eV/Å. A learned potential proposes how the ions follow a strain or a field, and directions in which it slides are pinned. That can leave one cell's modulus a fifth too high. The moduli are Voigt's averages, an upper bound. Neighbours are counted within 1.32 times the cation's usual distance to its three nearest anions, and their means are over the cations. The mean bond length averages each kind of bond's median. The formation energy is from the elements' crystals and molecules, whose runs had their own cutoff and k-meshes, with no correction. The electrons' responses are plain r²SCAN's. The spectrum is of independent electrons on a finer mesh, with the empty bands raised by HSE06's shift. Tauc's line is fitted where α is 30,000 to 200,000 per cm, and no gap is given where it ends well below the cells' lowest transitions. The index is at 633 nm, from ε∞ in a finite field, with that spectrum's dispersion.", "check_against_measurements": {"summary": "Against measurements on dense films and bulk glasses of oxides and oxynitrides, this method's mean error, and its root-mean-square error in a change, were: density 1% low and 5% (45 cases); Young's modulus 18% low and 21% (29 cases); index 1% high and 3% (34 cases); dielectric constant κ 3% low and 37% (76 cases); Tauc gap 13% low and 23% (31 cases, and 1 with no value). Over amorphous materials of all sorts, they were 1% high and 2% for 50 bond lengths, and 1% high and 13% for 53 coordination numbers. No formation energy or thermal conductivity was compared.", "properties": {"density": {"bar": "met", "least_change_taken_as_resolved": "12%"}, "Young's modulus": {"bar": "missed, with an error in a change of 21% (23% among films), against a bar of 11% and 64% for predicting no change", "least_change_taken_as_resolved": "26%"}, "refractive index": {"bar": "missed, with an error in a change of 4.1% among films, against a bar of 3.5% and 19% for predicting no change", "least_change_taken_as_resolved": "7%"}, "dielectric constant κ": {"bar": "missed, with an error in a change of 37% (45% among films), against a bar of 15% and 90% for predicting no change", "least_change_taken_as_resolved": "57%"}, "Tauc gap": {"bar": "missed, with an error in a change of 23%, against a bar of 9% and 39% for predicting no change", "least_change_taken_as_resolved": "26%"}, "mean bond length": {"bar": "missed, with an error in a change of 2.7% among films, against a bar of 2% and 22% for predicting no change", "least_change_taken_as_resolved": "4%"}, "mean coordination number": {"bar": "missed, with an error in a change of 13% (15% among films), against a bar of 10% and 69% for predicting no change", "least_change_taken_as_resolved": "17%"}}}, "known_limit": "In the comparison with measurements, five of nine films with much La or Zr had a calculated κ of 1.6 to 1.8 times the measured one, though two of LaLuO₃ had a third too little. So a rise in κ that comes from adding either may not be real.", "atoms_in_the_cell": {"O": 66, "Si": 5, "Zr": 28}, "density_g_per_cm3": 5.014, "youngs_modulus_gpa": 127.679, "mean_coordination": 5.909, "mean_bond_length_angstrom": 2.074, "formation_energy_ev_per_atom": -3.537, "static_dielectric_constant": 21.759, "refractive_index": 2.097, "tauc_gap_ev": 5.262, "bulk_modulus_gpa": 119.462, "shear_modulus_gpa": 48.295, "electronic_dielectric_constant": 4.255, "hse06_gap_between_levels_at_gamma_ev": 5.261, "failures": [], "structure_from_the_learned_potential": {"cubic_cell_side_angstrom": 10.757, "positions_angstrom": {"O": [[8.201, 0.555, 10.562], [2.516, 6.498, 3.3], [3.642, 9.81, 9.292], [5.932, 0.219, 6.757], [7.6, 9.329, 1.592], [4.848, 5.58, 8.811], [8.685, 3.461, 6.943], [5.055, 9.682, 1.182], [8.591, 1.221, 2.724], [9.167, 5.86, 2.516], [0.682, 0.615, 9.665], [0.15, 0.935, 1.266], [5.698, 2.92, 7.68], [8.186, 3.458, 9.812], [1.566, 9.051, 4.919], [9.578, 3.136, 4.33], [7.328, 5.382, 7.917], [5.538, 5.659, 5.746], [5.002, 3.716, 0.08], [5.226, 1.712, 2.191], [0.909, 6.75, 1.353], [7.58, 1.874, 5.361], [1.474, 8.834, 7.749], [5.52, 0.91, 9.854], [1.214, 9.214, 0.416], [2.489, 6.37, 6.342], [10.69, 3.262, 8.998], [2.749, 0.363, 0.729], [0.242, 6.892, 4.431], [5.587, 3.028, 4.54], [0.774, 0.655, 6.978], [0.626, 6.245, 8.367], [0.704, 3.11, 6.298], [9.3, 0.938, 8.039], [2.931, 8.992, 2.463], [10.549, 0.715, 4.55], [3.348, 10.335, 6.887], [6.429, 6.685, 2.611], [4.157, 4.689, 2.811], [9.887, 8.786, 9.623], [6.516, 10.605, 4.057], [8.385, 8.246, 4.41], [3.009, 1.969, 6.515], [0.721, 4.256, 2.97], [1.844, 1.894, 3.919], [3.168, 1.951, 9.265], [9.589, 5.861, 10.105], [6.523, 8.485, 9.4], [3.007, 4.118, 4.968], [4.881, 7.935, 4.399], [2.395, 7.521, 9.738], [7.138, 7.924, 6.518], [3.786, 0.383, 4.165], [7.837, 5.116, 4.789], [2.814, 2.924, 1.666], [9.78, 8.581, 6.795], [9.749, 3.194, 1.166], [6.885, 5.612, 10.694], [10.376, 9.25, 2.59], [9.996, 5.738, 6.358], [7.076, 3.937, 2.026], [4.045, 6.841, 0.88], [2.451, 4.049, 7.71], [2.203, 4.899, 10.482], [4.148, 7.859, 7.637], [8.306, 10.336, 5.853]], "Si": [[3.112, 9.091, 7.926], [1.202, 0.076, 0.418], [6.91, 0.398, 5.542], [2.31, 3.432, 6.21], [8.42, 8.718, 5.966]], "Zr": [[4.683, 9.638, 3.256], [1.933, 0.232, 5.251], [3.734, 2.619, 3.505], [0.005, 2.222, 2.955], [1.433, 2.161, 8.308], [0.348, 7.316, 10.219], [6.296, 4.068, 9.333], [8.626, 4.894, 0.902], [3.705, 6.146, 4.796], [3.331, 8.737, 0.408], [2.804, 5.746, 8.835], [6.789, 3.891, 6.126], [6.793, 6.819, 4.478], [4.106, 1.899, 0.395], [8.667, 9.977, 3.029], [0.694, 7.252, 6.397], [6.001, 7.13, 8.099], [5.436, 5.517, 1.377], [9.506, 1.939, 10.314], [2.196, 5.079, 1.776], [4.563, 1.011, 7.987], [6.707, 9.999, 10.69], [9.556, 4.894, 8.192], [10.407, 10.041, 8.235], [1.139, 8.1, 3.026], [9.737, 1.836, 6.105], [9.902, 5.167, 4.198], [6.951, 2.349, 3.115]]}}, "structure_relaxed_by_dft": {"cubic_cell_side_angstrom": 10.75, "positions_angstrom": {"O": [[8.189, 0.548, 10.556], [2.518, 6.49, 3.3], [3.656, 9.797, 9.302], [5.921, 0.209, 6.748], [7.598, 9.291, 1.559], [4.842, 5.566, 8.807], [8.684, 3.451, 6.934], [5.053, 9.7, 1.173], [8.577, 1.223, 2.702], [9.167, 5.862, 2.536], [0.684, 0.609, 9.659], [0.125, 0.926, 1.264], [5.682, 2.917, 7.67], [8.183, 3.451, 9.806], [1.573, 9.046, 4.929], [9.537, 3.12, 4.31], [7.315, 5.352, 7.903], [5.549, 5.683, 5.761], [4.996, 3.706, 0.092], [5.228, 1.711, 2.198], [0.903, 6.74, 1.357], [7.565, 1.874, 5.358], [1.473, 8.833, 7.763], [5.522, 0.924, 9.842], [1.211, 9.202, 0.409], [2.49, 6.353, 6.327], [10.69, 3.262, 8.992], [2.734, 0.364, 0.746], [0.242, 6.89, 4.441], [5.586, 3.04, 4.542], [0.756, 0.661, 6.967], [0.626, 6.238, 8.363], [0.684, 3.12, 6.274], [9.294, 0.952, 8.064], [2.936, 8.984, 2.465], [10.532, 0.708, 4.538], [3.334, 10.35, 6.901], [6.445, 6.67, 2.594], [4.16, 4.688, 2.82], [9.864, 8.779, 9.615], [6.537, 10.587, 4.049], [8.389, 8.271, 4.388], [2.986, 1.978, 6.513], [0.723, 4.254, 2.994], [1.842, 1.892, 3.917], [3.164, 1.955, 9.269], [9.584, 5.858, 10.1], [6.504, 8.473, 9.354], [3.02, 4.114, 4.973], [4.899, 7.928, 4.376], [2.396, 7.515, 9.73], [7.161, 7.909, 6.501], [3.797, 0.39, 4.178], [7.829, 5.118, 4.788], [2.812, 2.924, 1.672], [9.794, 8.579, 6.777], [9.758, 3.21, 1.167], [6.877, 5.602, 10.679], [10.384, 9.245, 2.574], [9.985, 5.732, 6.361], [7.073, 3.94, 2.016], [4.04, 6.836, 0.882], [2.435, 4.047, 7.71], [2.194, 4.895, 10.482], [4.138, 7.858, 7.615], [8.308, 10.346, 5.893]], "Si": [[3.111, 9.093, 7.931], [1.189, 0.07, 0.424], [6.906, 0.392, 5.54], [2.29, 3.443, 6.207], [8.433, 8.723, 5.953]], "Zr": [[4.689, 9.643, 3.245], [1.93, 0.236, 5.249], [3.739, 2.616, 3.515], [10.748, 2.225, 2.947], [1.433, 2.155, 8.305], [0.344, 7.313, 10.219], [6.287, 4.054, 9.338], [8.626, 4.904, 0.913], [3.721, 6.138, 4.79], [3.33, 8.729, 0.408], [2.802, 5.74, 8.834], [6.791, 3.896, 6.132], [6.806, 6.83, 4.459], [4.102, 1.885, 0.404], [8.668, 9.97, 2.979], [0.704, 7.243, 6.404], [5.988, 7.108, 8.053], [5.429, 5.507, 1.374], [9.493, 1.938, 10.307], [2.183, 5.067, 1.783], [4.571, 1.032, 7.981], [6.696, 9.98, 10.654], [9.55, 4.884, 8.193], [10.391, 10.033, 8.23], [1.146, 8.087, 3.039], [9.709, 1.819, 6.097], [9.896, 5.154, 4.22], [6.956, 2.358, 3.118]]}}, "run_times": ["melt and quench on the learned potential PET-MAD-S 1.6 (with VASP's single points, to correct its pressure), 6 runs (99 to 102 atoms): 5,682 to 7,324 s each on 4 vCPUs (AMD EPYC).", "r²SCAN+rVV10 relaxation in VASP, 6 runs (99 to 102 atoms): 228 to 685 s each on 16 vCPUs (AMD EPYC, Intel Xeon).", "r²SCAN response to a field in VASP, 4 runs (99 to 102 atoms): 1,128 to 1,693 s each on 16 vCPUs (AMD EPYC, Intel Xeon).", "r²SCAN+rVV10 force constants in VASP, 4 runs (99 to 102 atoms): 540 to 758 s each on 16 vCPUs (AMD EPYC, Intel Xeon).", "r²SCAN+rVV10 elastic constants in VASP, 6 runs (99 to 102 atoms): 747 to 1,381 s each on 16 vCPUs (AMD EPYC, Intel Xeon).", "HSE06 levels in VASP, 4 runs (99 to 102 atoms): 187 to 263 s each on 16 vCPUs (AMD EPYC, Intel Xeon).", "r²SCAN optical spectrum in VASP, 4 runs (99 to 102 atoms): 597 to 912 s each on 16 vCPUs (AMD EPYC)."]}